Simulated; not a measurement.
{"formula": "MnFeGa2", "space_group": "P4/mmm", "property": "magnetic moments under pressure", "method": {"name": "r²SCAN, from cells of slightly less and more volume with the shape and atoms relaxed, at 0 K", "program": "dft", "known_error": "In our tests of r²SCAN on three strongly magnetic metals, the net moment's fall with pressure was within 12% of the measured one in two of them, but three times too small in YFe₂, and in 29 crystals whose d ln m/d ln V was 1 or more, another meta-GGA found no magnetic order in half, and typically differed by a factor of two in the rest."}, "notes": ["The remaining notes are on the crystal's structure and ground state.", "r²SCAN can give a metal moments that are too large, or that the real one lacks, and can choose the wrong order."], "structure": {"cell": {"a": 3.796, "c": 3.728}, "sites": [["Mn", "1a", 0, 0, 0], ["Fe", "1c", 0.5, 0.5, 0], ["Ga", "2e", 0, 0.5, 0.5]], "relaxed_in": "r²SCAN", "starting_structure": "a calculated one from the Alexandria database"}, "values": {"log_moment_slope_with_log_volume": 0.71, "hydrostatic_bulk_modulus_GPa": 122}, "ground_state": {"method": "r²SCAN", "program": "dft", "energy_above_hull_meV_per_atom": 0, "magnetic_order": "antiferromagnetic"}, "notes_on_the_results": {"notes": ["With 2% less and more volume (steps of 0.02 in ln V), and the shape and atoms relaxed, in the same magnetic order, the pressure changes by +2.55 and −2.31 GPa, which is a bulk modulus of 122 GPa. Each 1% of volume changes a by 0.33% and c by 0.34%.", "The integral of the spin density's size, which is 1.65 μB per atom, changes by −1.43% when squeezed and by +1.41% when stretched, so d ln m/d ln V is 0.71."]}, "run_times": {"this_property": ["r²SCAN relaxation in a fixed cell, 5 runs (8 atoms, 810 k-points, spin-polarised, 1 step): 10 to 22 s each on 16 vCPUs (Intel Xeon), summing to 69 s."]}}